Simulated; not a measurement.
{"formula": "LiCrGe2O6", "space_group": "C2/c", "property": "Bader charges", "method": {"name": "r²SCAN+U (U = 1 eV on Cr), with Bader's analysis of the density", "program": "our DFT code", "known_error": "In our tests on over 100 crystals, our DFT code's and VASP's mean charges of an element differed by 0.01 e in the median, and by about 0.3 e at most, in perchlorates, where our DFT code's match a calculation with all the electrons."}, "notes": ["A Bader charge is not an oxidation state: in a salt it's usually smaller, and in an alloy it also counts how the atoms share the space.", "Our own script averages the atoms' charges, and gives any maximum of the density on a bond between two like atoms of a non-metal or metalloid to those atoms.", "The remaining notes are on the crystal's structure and ground state.", "A real form can lie above another if it is made at high pressure or temperature. DFT can also misrank two forms, as r²SCAN puts rutile above anatase, and hcp Co above bcc.", "In our tests on oxides, the gap in r²SCAN with a U missed measured ones by 0.5 eV on average, and was about as often too wide as too narrow.", "r²SCAN+U can choose the wrong magnetic order, or give one to a crystal that really has none."], "caution": "The crystal's structure or ground state is in some doubt; see the notes after the results.", "values": {"mean_charges_e": {"Li": 0.92, "Cr": 1.92, "Ge": 2.51, "O": -1.31}, "mean_basin_volumes_Å3": {"Li": 3.5, "Cr": 7.8, "Ge": 7.4, "O": 14.2}}, "structure": {"cell": {"a": 10.106, "b": 8.607, "c": 5.497, "beta": 111.09}, "sites": [["Li", "4e", 0, 0.2251, 0.25], ["Cr", "4e", 0, 0.5859, 0.25], ["Ge", "8f", 0.2092, 0.0953, 0.7497], ["O", "8f", 0.1039, 0.4094, 0.1415], ["O", "8f", 0.138, 0.0282, 0.4248], ["O", "8f", 0.1414, 0.2802, 0.7077]], "relaxed_in": "r²SCAN+U (U = 1 eV on Cr)", "starting_structure": "a calculated one from the Materials Project"}, "ground_state": {"method": "r²SCAN+U", "program": "our DFT code", "energy_above_hull_meV_per_atom": 43, "magnetic_order": "ferromagnetic", "kind_of_order_is_decided_in_this_method": false}, "notes_on_the_results": {"notes": ["The remaining notes are on the crystal's structure and ground state.", "Another structure of this formula, a measured one (COD 2016855) in space group P2_1/c, lies 14 meV per atom below the crystal.", "The magnetic order is undecided, since the lowest states are too close to rank with confidence.", "The gap depends on the order: in r²SCAN+U and on the same k-points, another state, with opposed spins and no net moment, has a gap that is 0.12 eV wider."]}, "run_times": {"this_property": ["Our DFT code, r²SCAN+U single point with Bader charges (20 atoms, 256 k-points, spin-polarised): 44 s on 16 vCPUs (AMD EPYC)."]}}